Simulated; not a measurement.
{"formula": "Eu2Be2SiO7", "space_group": "P-42_1m", "property": "effective masses", "method": {"name": "r²SCAN without spin–orbit coupling or phonons, as the bare bands' conductivity masses, averaged over each edge's carriers at 300 K", "program": "The DFT code and BoltzTraP2 26.3.1"}, "notes": ["A carrier's mass is the harmonic mean over directions.", "The distance to the next band is the least at one k-point, among the states within 0.1 eV of the edge.", "A density-of-states mass is that of one band with both spins which would hold as many carriers.", "Spin–orbit coupling on its heavy atoms can change the masses markedly.", "The moments are held in their order, which a real crystal may have lost at 300 K. Another order, even of nearly the same energy, can halve or double a heavy mass.", "The remaining notes are on the crystal's structure and ground state.", "r²SCAN puts Eu's filled 4f levels too high, which narrows the gap of a compound of divalent Eu or closes it, and its volume can be 5% too small. It also binds trivalent Eu too weakly, by about 0.6 eV for each Eu atom beyond its usual error, in our test against measurement.", "Beside the open 4f shell of trivalent Ce, Eu or Yb, the gap in r²SCAN usually opens at the 4f levels, and was 4 to 8 times too narrow in our tests on five oxides.", "r²SCAN can choose the wrong magnetic order, or give one to a crystal that really has none."], "caution": "Some of these results are doubtful; see the notes after them.", "structure": {"cell": {"a": 7.378, "c": 4.833}, "sites": [["Eu", "4e", 0.1604, 0.6604, 0.4941], ["Be", "4e", 0.3639, 0.8639, 0.0396], ["Si", "2a", 0, 0, 0], ["O", "2c", 0, 0.5, 0.8267], ["O", "4e", 0.3587, 0.8587, 0.711], ["O", "8f", 0.0802, 0.1631, 0.8073]], "relaxed_in": "r²SCAN", "starting_structure": "a calculated one from the Alexandria database"}, "values": {"electron_mass_mₑ": 12, "electron_masses_by_direction_mₑ": {"in the ab plane": 9.2, "along c": 42}, "electron_density_of_states_mass_mₑ": 5.7, "effective_density_of_conduction_states_at_300_K_per_cm3": 3.5e+20, "conduction_bottom_at": "Γ", "distance_to_the_next_conduction_band_of_its_spin_eV": 0.0, "distance_to_the_conduction_bottom_of_the_other_spin_eV": 3.92, "hole_mass_mₑ": 3.3, "hole_masses_by_direction_mₑ": {"in the ab plane": 3.5, "along c": 2.9}, "hole_density_of_states_mass_mₑ": 1.9, "effective_density_of_valence_states_at_300_K_per_cm3": 6.4e+19, "valence_top_at": "Z", "distance_to_the_next_valence_band_of_its_spin_eV": 0.15, "distance_to_the_valence_top_of_the_other_spin_eV": 0.67}, "ground_state": {"method": "r²SCAN", "program": "dft", "energy_above_hull_meV_per_atom": 0, "magnetic_order": "ferromagnetic", "kind_of_order_is_decided_in_this_method": false}, "notes_on_the_results": {"notes": ["HSE06 puts the conduction bottom at Z, so the electrons' masses may differ from these.", "HSE06 puts the valence top at A, so the holes' masses may differ from these.", "The gap of these bands, 0.29 eV, is well under HSE06's, 3.31, so their edges may be other states than the real ones, or have other shapes.", "The remaining notes are on the crystal's structure and ground state.", "Its Eu has a moment of about 6 μB, which marks it as trivalent, or nearly so. The real trivalent ion has no moment in its ground state, since its orbital moment, which is left out here, cancels its spin. r²SCAN also puts its one empty majority-spin 4f level at or just above the Fermi level, which closes any real gap or makes it far too narrow.", "The magnetic order is undecided, since the lowest states are too close to rank with confidence.", "The gap depends on the order: in r²SCAN and on the same k-points, another state, with a net moment of 6.0 μB per formula unit, has a gap that is 0.30 eV wider."], "on_the_method": {"known_error": "We have no test on magnets or on bands as narrow as its electrons' and holes', whose masses depend strongly on the functional, and whose real carriers often hop as small polarons."}}, "run_times": {"this_property": ["r²SCAN single point with band energies, 5 runs (24 atoms, 144 k-points, spin-polarised): from 12 s (bands at 21 k-points) to 48 s (bands at 320 k-points) on 16 vCPUs, summing to 2.8 min.", "BoltzTraP2, band interpolation and Boltzmann transport (24 atoms, 11 bands, 160 irreducible k-points): 6 s on 4 vCPUs (Intel Xeon).", "Together these used 44 vCPU-minutes."]}}